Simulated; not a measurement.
{"formula": "UGeMoO6", "space_group": "P4_2nm", "property": "relaxed structure and formation energy", "method": {"name": "r²SCAN+U (U = 1 eV on uranium and 2.7 eV on Mo)", "program": "dft", "known_error": "On oxides and halides of Ce and uranium in our tests, it missed measured formation enthalpies by 0.04 eV per atom on average."}, "notes": ["A learned potential took the relaxation's first steps, and DFT finished it. No distortion of lower symmetry was looked for, except any that an order of spins or orbitals brings, so the crystal may be unstable against one.", "The values with spin–orbit coupling rest on a further run, with no atom moved and the spins started along c. All the others leave it out.", "The hull is built from a list of measured and predicted phases of these elements, in the same method. Most of those were relaxed by a learned potential and then loosely by DFT, which in a few left the potential's cell as it was.", "The energies of the metals with a U, and of O₂, F₂ and Cl₂, each have a shift that is fitted to measured formation enthalpies.", "A label such as O1 counts that element's sites, in the structure's order.", "Our list of phases has no other structure of this formula, so none was compared.", "The moments on uranium are the spins alone, without the orbital moment, which opposes the spin and is usually as large or larger. The real moments on uranium, and their order, may be quite different, or they may vanish.", "Uranium has no stable isotope, so this crystal is radioactive.", "The formation energy isn't corrected for spin–orbit coupling.", "The gap in r²SCAN+U may be too narrow, but a U on Mo or W can also open a gap in a crystal that is really a metal.", "r²SCAN+U can choose the wrong magnetic order, or give one to a crystal that really has none."], "caution": "Some of these results are doubtful; see the notes after them.", "structure": {"cell": {"a": 4.774, "c": 9.553}, "sites": [["U", "2a", 0, 0, 0], ["Ge", "2a", 0, 0, 0.3339], ["Mo", "2a", 0, 0, 0.6686], ["O", "4c", 0.1812, 0.1812, 0.487], ["O", "4c", 0.1876, 0.1876, 0.1849], ["O", "4c", 0.2142, 0.2142, 0.8338]], "relaxed_in": "r²SCAN+U (U = 1 eV on uranium and 2.7 eV on Mo)", "before_relaxation": {"source": "a calculated one from the Alexandria database", "space_group": "P4_2nm", "cell": {"a": 4.837, "c": 9.644}, "sites": [["U", "2a", 0, 0, 0], ["Ge", "2a", 0, 0, 0.3343], ["Mo", "2a", 0, 0, 0.6687], ["O", "4c", 0.1831, 0.1831, 0.4872], ["O", "4c", 0.1861, 0.1861, 0.1834], ["O", "4c", 0.2128, 0.2128, 0.8358]]}}, "values": {"formation_energy_eV_per_atom": -2.5, "energy_above_hull_meV_per_atom": 55, "band_gap_eV": 1.91, "gap_is_direct": false, "least_direct_gap_eV": 2.07, "density_g_per_cm3": 7.67, "volume_Å3_per_atom": 12.1, "magnetic_order": "ferromagnetic", "kind_of_order_is_decided_in_this_method": true, "net_moment_μB_per_formula_unit": 4.0, "band_gap_with_spin_orbit_eV": 1.89, "dimensions_of_bonding": 3, "is_polar": true, "nearest_neighbours_Å": {"Ge–O": 1.91, "Mo–O": 2.12, "U–O": 2.15}, "neighbours": {"U": "6 O (2 at 2.15, 2 at 2.16 and 2 at 2.17 Å) [UO₆ octahedron, angles 71 to 102°]", "Ge": "6 O (4 at 1.91 and 2 at 1.93 Å) [GeO₆ octahedron, angles 80 to 98°]", "Mo": "6 O (4 at 2.12 and 2 at 2.14 Å) [MoO₆ octahedron, angles 70 to 102°]", "O1": "1 Ge at 1.91 Å, 1 Mo at 2.12 Å and 1 U at 2.16 Å", "O2": "1 Ge at 1.91 Å, 1 Mo at 2.12 Å and 1 U at 2.17 Å", "O3": "1 Ge at 1.93 Å, 1 Mo at 2.14 Å and 1 U at 2.15 Å"}, "shortest_distances_of_other_pairs_Å": {"U–Mo": 3.17, "U–Ge": 3.19, "Ge–Mo": 3.2}, "lowest_mixture_of_other_formulas": [{"formula": "GeO2", "space_group": "P4_2/mnm", "share_of_atoms": 0.333, "formation_energy_eV_per_atom": -1.917, "structure_is_from": "the Materials Project"}, {"formula": "MoO2", "space_group": "P4_2/mnm", "share_of_atoms": 0.333, "formation_energy_eV_per_atom": -2.052, "structure_is_from": "the Materials Project"}, {"formula": "UO2", "space_group": "Cmce", "share_of_atoms": 0.333, "formation_energy_eV_per_atom": -3.696, "structure_is_from": "our own calculations"}], "energy_above_that_mixture_meV_per_atom": 55}, "notes_on_the_results": {"notes": ["Through its 6 O, U shares edges with 1 Ge and 1 Mo, and corners with 4 Ge and 4 Mo. Through its 6 O, Ge shares edges with 1 U and 1 Mo, and corners with 4 U and 4 Mo. Through its 6 O, Mo shares edges with 1 U and 1 Ge, and corners with 4 U and 4 Ge.", "The formation energy is relative to uranium's fitted energy, diamond Ge, Mo's fitted energy and O₂'s fitted energy.", "Occupations of the f and d shells' natural orbitals, out of 1 for each spin, with U = 2.7 eV on Mo and 1 eV on uranium: U, majority 1.00, 0.25, 0.23, 0.22, 0.11, 0.08, 0.07 and minority 0.17, 0.16, 0.13, 0.08, 0.06 × 2, 0.01; Mo, majority 0.98, 0.96, 0.94, 0.30, 0.29 and minority 0.25 × 2, 0.11, 0.10, 0.07. These 5f orbitals are found without spin–orbit coupling, which would mix them, so the real states are combinations of them.", "The electrons with a U may settle in several states, and this is the lowest that a search found in this cell.", "The band gap runs from the top of the valence bands at R in the majority spin to the bottom of the conduction bands at Γ in the other. The least direct gap within one spin lies at Γ."]}, "run_times": {"relaxation_and_ground_state": ["The learned potential PET-OMat, first guess at the structure, which DFT may not use (18 atoms): 10 s on 4 vCPUs (AMD EPYC).", "r²SCAN+U single point, 16 runs: from 10 s (18 atoms, 32 k-points, light settings) to 2.3 min (18 atoms, 192 k-points, spin-polarised) on 4 vCPUs (Intel Xeon), summing to 11 min.", "r²SCAN+U single point, 6 runs (spin-polarised): from 8 s (36 atoms, 16 k-points, light settings) to 78 s (18 atoms, 192 k-points) on 16 vCPUs, summing to 3.5 min.", "r²SCAN+U search for the lowest filling of the orbitals, 2 runs (18 atoms, 18 k-points, spin-polarised, light settings): 20 to 27 s each on 4 vCPUs (Intel Xeon).", "r²SCAN+U relaxation, 3 runs (18 atoms, 75 k-points, spin-polarised): from 34 s (7 steps) to 1.7 min (6 steps) on 16 vCPUs, summing to 3.9 min.", "r²SCAN+U single point with band energies, 3 runs (18 atoms, 192 k-points, spin-polarised): from 20 s (bands at 46 k-points) to 53 s (bands at 10 k-points) on 16 vCPUs, summing to 1.8 min.", "r²SCAN+U single point with band energies (18 atoms, 32 k-points, bands at 14 k-points, spin-polarised): 81 s on 4 vCPUs (Intel Xeon).", "r²SCAN+U+SOC single point with band energies (18 atoms, 32 k-points, bands at 14 k-points): 71 s on 16 vCPUs (Intel Xeon).", "Together these used 3.6 vCPU-hours."]}}